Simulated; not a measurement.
{"formula": "AgHg2BS4", "space_group": "Pmn2_1", "property": "Pockels effect", "method": {"name": "r²SCAN perturbation theory for χ⁽²⁾, the Raman tensors, the Born charges and the vibrations at Γ, in a clamped cell at 0 K and at low optical frequency", "program": "The DFT code, with our own scripts for combining those by Veithen, Gonze and Ghosez's formula", "known_error": "In our tests on three crystals whose gaps in r²SCAN are under 1.5 eV, CdSe's r was 0.9 times the measured one, GaAs's 1.4 times, and CuCl's had the wrong sign."}, "notes": ["r is in Voigt's notation, with x, y and z along a, b and c. Symmetry gives the entries that aren't listed, and all change sign in the inverted crystal.", "Each largest value is over all polarisations of the light and directions of the field. The field's sense, which isn't given, is the one that makes r positive, and its parts' signs follow that.", "A field E changes the refractive index n by −n³rE/2.", "The tests that give the known error had no compound of Hg.", "The values leave out spin–orbit coupling.", "The remaining notes are on the crystal's structure and ground state.", "r²SCAN puts Cu's and Ag's filled d levels too high, so such a compound's gap is typically 0.6 to 1.1 eV too narrow, and can close."], "values": {"largest_r_pm_per_V": 10.3, "largest_n3r_pm_per_V": 244, "largest_n3r_over_the_permittivity_along_the_field_pm_per_V": 12.8, "of_the_largest_r": {"light_polarised": "at θ = 40° from z and φ = 0° from x", "field": "at θ = 70° from z and φ = 180° from x", "electrons_part_pm_per_V": 1.63, "ions_part_pm_per_V": 8.69, "clamped_permittivity_along_the_field": 22.6, "vibrations_that_give_most": [{"frequency_cm-1": 24, "part_pm_per_V": 4.06, "kinetic_energy": "50% on Ag, 38% on Hg and 11% on S"}, {"frequency_cm-1": 124, "part_pm_per_V": 2.47, "kinetic_energy": "61% on S and 24% on Ag"}, {"frequency_cm-1": 56, "part_pm_per_V": 2.05, "kinetic_energy": "88% on Hg"}]}, "of_the_largest_n3r_over_the_permittivity": {"light_polarised": "along b", "field": "along c", "refractive_index": 2.795, "r_pm_per_V": 10.1, "electrons_part_pm_per_V": 1.5, "ions_part_pm_per_V": 8.57, "clamped_permittivity_along_the_field": 17.2, "vibrations_that_give_most": [{"frequency_cm-1": 30, "part_pm_per_V": 4.58, "kinetic_energy": "79% on Hg and 16% on Ag"}, {"frequency_cm-1": 161, "part_pm_per_V": 2.2, "kinetic_energy": "71% on S and 14% on Hg"}]}, "r_pm_per_V": {"r23": -10.1, "r51": -9.81, "r33": 7.16, "r42": -2.95, "r13": -1.43}, "electrons_parts_pm_per_V": {"r23": -1.5, "r51": -1.23, "r33": 3.41, "r42": -1.36, "r13": -1.37}, "ions_parts_pm_per_V": {"r23": -8.57, "r51": -8.57, "r33": 3.75, "r42": -1.59, "r13": -0.06}, "refractive_indices_for_light_polarised": {"along a": 2.783, "along b": 2.795, "along c": 2.929}}, "structure": {"cell": {"a": 7.796, "b": 6.621, "c": 6.456}, "sites": [["Ag", "2a", 0, 0.148, 0], ["Hg", "4b", 0.2432, 0.2992, 0.4694], ["B", "2a", 0, 0.8108, 0.4944], ["S", "2a", 0, 0.0816, 0.6084], ["S", "2a", 0, 0.8099, 0.1947], ["S", "4b", 0.2088, 0.6784, 0.5848]], "relaxed_in": "r²SCAN", "starting_structure": "a calculated one from the Alexandria database"}, "ground_state": {"method": "r²SCAN", "program": "dft", "energy_above_hull_meV_per_atom": 29, "magnetic_order": "none"}, "notes_on_the_results": {"notes": ["The electrons' response keeps r²SCAN's own gap, which is about 1.0 eV on its k-mesh, though a mesh can miss the band edges. The cell is clamped, as above its acoustic resonances, so the part that a piezoelectric strain adds is left out.", "An assumed error of 0.06 eV/Å² in the force constants could change the largest r by about 1.47 pm/V.", "The product n³r is largest for about the same light and field as r."]}, "run_times": {"this_property": ["r²SCAN DFPT Raman tensors and χ⁽²⁾ with their ground state (16 atoms, 48 k-points, 504-point k-mesh for the density and further k-points of its own for the field's response): 16 min on 16 vCPUs (Intel Xeon).", "r²SCAN DFPT Γ-point phonons, permittivity and Born charges with their ground state (16 atoms, 72 k-points, 294-point k-mesh for the density and further k-points of its own for the field's response): 2.9 min on 16 vCPUs (AMD EPYC).", "r²SCAN DFPT Γ-point phonons with their ground state (16 atoms, 256 k-points): 3.3 min on 16 vCPUs (AMD EPYC).", "Together these used 6.0 vCPU-hours."]}}